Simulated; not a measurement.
{"what": "The passage of one Al atom through monolayer 1T-HfS₂ with no defect.", "series": ["Metals through monolayer 1T-HfS₂ with no defect (the metal changes)", "Al through openings in monolayer 1T-HfS₂ (the opening changes)", "Al through sheets with no defect (the sheet changes)"], "method": "Plane-wave PAW DFT in our DFT code, with a smooth cutoff about 330 eV, Gaussian smearing of 0.01 eV, a dipole correction and a search for lower electronic states at each minimum and top. Structures, and every value that names no other method, are from r²SCAN+rVV10 on Γ alone, at its own lattice constant. The values of HSE06+rVV10, rev-vdW-DF2, RPBE are single points at those structures, and not their own minima or saddles. HSE06's rVV10 has our DFT code's own fitted damping. RPBE has no dispersion. Each value under energies includes the change that r²SCAN+rVV10 gave on a Γ-centred 3×3 k-mesh. The periodic cell is neutral, with one guest, and the sheet free-standing, with no substrate, metal film or field. Energies are static, with no zero-point or thermal terms, and with collinear spin and no spin–orbit coupling.", "search": "The learned potential PET-MAD-S 1.6 proposed the structures: it dropped the atom on up to ten spots of each face (or of one, where they're alike) and put it at 16 random places in the sheet, all within 2.4 Å of the cell's middle, and relaxed 14 ways through, of which 2 had their minima relaxed in DFT. The minima and tops given here were then relaxed in r²SCAN+rVV10, with every atom free and the cell fixed, the tops by a climbing elastic band. The atom was also dropped on any of the usual sites that those lacked in r²SCAN+rVV10 itself. The path is the lowest over all those hops, which may be joined through copies by symmetry. Hops that looked far lower than the highest weren't climbed. No path was tried on which the atom stays behind in place of one of the sheet's, so a lower route may exist. The landings and the path were chosen on the coarser k-mesh. In choosing the deepest minimum, one more within 0.15 eV of the lowest was also compared on the finer one.", "lab_check": "The barriers are unchecked, as we found no measured one for a metal's passage through a known opening. Against related measurements, mostly on supported sheets or bulk crystals, r²SCAN+rVV10 missed two of our marks. Taking a top under the free atom's energy plus 0.3 eV as passable, it gave 4 of 5 reported outcomes (3 of them inferred with DFT's help), but not the only one that was blocked, Au at bilayer silica. For K on graphene it gave a binding 46% (0.46 eV) stronger, and a height just over 7% lower, than those on graphite, against marks of 25% and 7%. It met our marks on 6 bond lengths in graphene's holes (1.2% off on average; 4 are EXAFS fits of N-doped carbon powders) and on adatoms' sites and magnetism (5 of 6 right, but not Co's site).", "known_errors": "The search can miss a lower path or minimum. A second one, with other random starts and twice the effort, moved 5 of 58 random cases' barriers by over 0.1 eV: one down by 0.4 eV (53%), and four up by 8 to 14%. Another learned potential led DFT to a barrier over 0.1 eV lower in 2 of 27 (by 4 to 5%), and to such a deeper minimum in 1 of 28 (by 7% of its binding). Cells about twice as large moved 10 barriers by 0.05 eV on average (1.5% of their mean, but 45% of the smallest), and their binding energies by up to 7%, though the cases that depend most on the k-mesh weren't among them. In 4 cases VASP, on the same structures, differed by up to 0.02 eV in the barrier (at most 8%) and up to 0.13 eV in the binding energy (29% of that one).", "definitions": "A minimum counts if the guest has pulled none of the sheet's atoms from its place, or else only where no other was found. A landing is the lowest such one that an atom dropped from that side relaxed into, which can lie within the sheet, or at which the proposed paths stopped at over 1.9 Å from the middle on that side, if the way from there has the same top. A barrier is the path's top over that landing, so it leaves out the energy to get away again afterwards. The binding energy is the free atom's and the empty sheet's, less that of the deepest minimum that counts, which needn't lie on the path. A height is over the sheet's middle plane, as that lies about the atom. The solid metal is fcc Al.", "doubts": ["Some of these results are doubtful; see the notes after them."], "empty_sheet": {"cell": "Hf16S32", "unstrained_lattice_constant_A": 3.633, "faces_are_alike": true, "widest_straight_channel_radius_to_the_nuclei_A": 1.21, "cell_moment_muB": {"r²SCAN+rVV10": 0.0, "HSE06+rVV10": 0.0, "rev-vdW-DF2": 0.0, "RPBE": 0.0}, "highest_filled_and_lowest_empty_level_from_the_upper_vacuum_eV": {"r²SCAN+rVV10": [-6.69, -5.09], "HSE06+rVV10": [-7.04, -4.94]}}, "free_atom_moment_muB": {"r²SCAN+rVV10": 1.0, "HSE06+rVV10": 1.0, "rev-vdW-DF2": 1.0, "RPBE": 1.0}, "energies": {"barrier_from_above_eV": {"r²SCAN+rVV10": 3.45, "HSE06+rVV10": 3.57, "rev-vdW-DF2": 3.4, "RPBE": 3.45}, "binding_energy_eV": {"r²SCAN+rVV10": 2.35, "HSE06+rVV10": 2.36, "rev-vdW-DF2": 2.48, "RPBE": 2.05}, "top_over_the_free_atom_eV": {"r²SCAN+rVV10": 1.11, "HSE06+rVV10": 1.21, "rev-vdW-DF2": 0.93, "RPBE": 1.41}, "deepest_minimum_over_the_solid_metal_eV": {"r²SCAN+rVV10": 1.39}, "top_over_the_solid_metal_eV": {"r²SCAN+rVV10": 4.84}}, "agreement": {"barrier_from_above": "The 4 functionals span 0.17 eV (5% of r²SCAN+rVV10's value), and agree on the sign.", "binding_energy": "The 4 functionals span 0.43 eV (18% of r²SCAN+rVV10's value), and agree on the sign.", "top_over_the_free_atom": "The 4 functionals span 0.48 eV (43% of r²SCAN+rVV10's value), and agree on the sign."}, "rates": {"about": "log₁₀ of the passages a second of an atom at the upper landing, by Arrhenius's law with an assumed, and not calculated, attempt frequency of 10¹³ per second. It leaves out getting away on the far side, and the atom's leaving by easier ways.", "at_100_C": {"r²SCAN+rVV10": -33.6, "HSE06+rVV10": -35.2, "rev-vdW-DF2": -32.9, "RPBE": -33.6, "spread_in_decades": 2.3}, "at_400_C": {"r²SCAN+rVV10": -12.8, "HSE06+rVV10": -13.7, "rev-vdW-DF2": -12.5, "RPBE": -12.8, "spread_in_decades": 1.3}}, "landing_from_above": {"height_A": 3.08, "nearest_neighbours_A": {"S": [2.56, 2.58, 2.59]}, "guest_hirshfeld_moment_muB": 0.0, "guest_bader_charge_e": 1.06, "largest_move_of_a_sheet_atom_A": 0.13, "cell_moment_muB": {"r²SCAN+rVV10": 1.0, "HSE06+rVV10": 1.0, "rev-vdW-DF2": 1.0, "RPBE": 1.0}, "about_the_moments": "On the finer k-mesh r²SCAN+rVV10 gives the cell 0.55 μB, so these moments, and the splitting of any levels, come partly from the coarser one.", "highest_filled_and_lowest_empty_level_from_the_upper_vacuum_eV": {"r²SCAN+rVV10": [-5.0, -4.93], "HSE06+rVV10": [-5.02, -4.78]}}, "top_of_the_path": {"height_A": -0.0, "nearest_neighbours_A": {"S": [2.19, 2.19, 2.38, 2.39], "Hf": [2.55, 2.89]}, "guest_hirshfeld_moment_muB": 0.01, "guest_bader_charge_e": 2.29, "sheet_bonds_opened": ["Hf–S from 2.54 to 4.12 Å", "Hf–S from 2.54 to 4.12 Å", "Hf–S from 2.54 to 3.12 Å", "Hf–S from 2.54 to 3.11 Å"], "largest_move_of_a_sheet_atom_A": 1.5, "cell_moment_muB": {"r²SCAN+rVV10": 1.0, "HSE06+rVV10": 1.0, "rev-vdW-DF2": 1.0, "RPBE": 1.0}, "about_the_moments": "On the finer k-mesh r²SCAN+rVV10 gives the cell 0.11 μB, so these moments, and the splitting of any levels, come partly from the coarser one.", "highest_filled_and_lowest_empty_level_from_the_upper_vacuum_eV": {"r²SCAN+rVV10": [-5.4, -5.17], "HSE06+rVV10": [-5.53, -5.01]}, "energy_of_bending_the_sheet_alone_eV": 6.85}, "path": {"about": "From above to below, in r²SCAN+rVV10, without the finer mesh. Energies count from the landing from above, and the images' include the smearing's entropy.", "steps": [{"minimum_eV": 0.0, "height_A": 3.08, "nearest_neighbours_A": {"S": [2.56, 2.58, 2.59]}}, {"hop": "climbed", "top_eV": 3.14, "images_height_A": [3.08, 1.32, 0.88, -0.14, -0.0, 0.07, -0.84, -1.32, -3.08], "images_eV": [0.0, 1.1, 2.84, 2.59, 3.14, 2.63, 2.86, 1.09, 0.0], "images_cell_moment_muB": [1.0, 3.0, 1.0, 1.0, 1.0, 1.0, 1.0, 3.0, 1.0], "its_dips_relaxed": [{"minimum_eV": 1.22, "height_A": -1.24, "nearest_neighbours_A": {"S": [2.21, 2.21, 2.32, 2.34], "Hf": [2.92]}}, {"minimum_eV": 1.22, "height_A": 1.24, "nearest_neighbours_A": {"S": [2.21, 2.21, 2.32, 2.34], "Hf": [2.92]}}]}, {"minimum_eV": 0.0, "height_A": -3.08, "nearest_neighbours_A": {"S": [2.56, 2.58, 2.59]}}], "higher_paths_tops_eV": [3.29]}, "structures": {"about": "Cartesian positions in Å, from r²SCAN+rVV10, of the guest and of 24 of the sheet's atoms about its way.", "cell": [[14.533, 0.0, 0.0], [-7.267, 12.586, 0.0], [0.0, 0.0, 17.0]], "empty": ["Hf -0.91 1.57 0.00", "S 0.91 0.52 1.44", "S -0.91 -0.52 -1.44", "Hf -2.73 4.72 0.00", "S -0.91 3.67 1.44", "S -2.72 2.62 -1.44", "Hf 0.91 -1.57 0.00", "S 2.73 -2.62 1.44", "S 0.91 -3.67 -1.44", "Hf 2.72 1.57 0.00", "S 4.54 0.53 1.44", "S 2.73 -0.52 -1.44", "Hf 0.91 4.72 0.00", "S 2.72 3.67 1.44", "S 0.91 2.62 -1.44", "Hf 4.54 -1.57 0.00", "S 4.54 2.62 -1.44", "Hf -4.54 1.57 0.00", "S -2.73 0.53 1.44", "S -4.54 -0.52 -1.44", "Hf -0.91 -4.72 0.00", "Hf -2.72 -1.57 0.00", "S -0.91 -2.62 1.44", "S -2.72 -3.67 -1.44"], "landing_from_above": ["Al -0.92 -0.52 3.01", "Hf -0.91 1.60 -0.12", "S 0.85 0.49 1.42", "S -0.90 -0.52 -1.51", "Hf -2.72 4.73 0.00", "S -0.91 3.63 1.41", "S -2.76 2.64 -1.45", "Hf 0.93 -1.59 -0.12", "S 2.69 -2.60 1.41", "S 0.91 -3.71 -1.46", "Hf 2.75 1.59 0.00", "S 4.51 0.52 1.48", "S 2.75 -0.50 -1.47", "Hf 0.91 4.73 0.01", "S 2.71 3.66 1.47", "S 0.94 2.63 -1.48", "Hf 4.55 -1.57 0.01", "S 4.56 2.63 -1.39", "Hf -4.58 1.59 0.00", "S -2.66 0.49 1.43", "S -4.57 -0.50 -1.46", "Hf -0.91 -4.76 0.00", "Hf -2.75 -1.59 -0.12", "S -0.91 -2.55 1.42", "S -2.71 -3.71 -1.47"], "top_of_the_path": ["Al -0.38 0.66 0.00", "Hf -1.66 2.87 0.00", "S 1.04 0.21 1.60", "S -0.70 -0.80 -1.60", "Hf -3.03 5.24 0.00", "S -0.93 4.06 1.98", "S -3.06 2.83 -1.98", "Hf 1.07 -1.85 0.00", "S 2.84 -2.67 1.49", "S 0.89 -3.80 -1.49", "Hf 2.79 1.48 0.20", "S 4.64 0.43 1.50", "S 2.77 -0.54 -1.38", "Hf 0.93 4.72 0.53", "S 2.84 3.56 1.68", "S 0.72 2.54 -0.96", "Hf 4.60 -1.62 -0.02", "S 4.45 2.57 -1.34", "Hf -4.55 1.55 -0.53", "S -2.56 0.65 0.96", "S -4.51 -0.68 -1.68", "Hf -0.89 -4.79 0.02", "Hf -2.68 -1.67 -0.20", "S -0.92 -2.67 1.38", "S -2.70 -3.80 -1.50"]}, "notes_on_the_results": {"doubts": ["The finer k-mesh moved r²SCAN+rVV10's barrier from 3.14 to 3.45 eV, so it probably depends on the cell's size too. On that mesh the guest leaves a band partly filled, which at this coverage costs an energy that a lone atom wouldn't pay."]}, "run_times": ["relaxation with r²SCAN+rVV10 in our DFT code (3 atoms): 8 s on 8 vCPUs (AMD EPYC).", "starting structures, relaxed by the learned potential PET-MAD-S 1.6 (48 atoms): 26 s on 4 vCPUs (AMD EPYC).", "r²SCAN+rVV10 relaxations in our DFT code, with searches for lower electronic states, 8 runs (48 to 49 atoms): 41 to 204 s each on 16 vCPUs (AMD EPYC).", "a search for resting places and paths, by the learned potential PET-MAD-S 1.6 (49 atoms): 816 s on 8 vCPUs (AMD EPYC).", "r²SCAN+rVV10 climbing elastic band in our DFT code, with a search for lower electronic states at its top, 2 runs (49 atoms): 977 to 985 s each on 16 vCPUs (AMD EPYC).", "single points in our DFT code, with searches for lower electronic states, by r²SCAN+rVV10, rev-vdW-DF2, RPBE, 5 runs (1 to 49 atoms): 78 to 404 s each on 16 vCPUs (AMD EPYC, Intel Xeon 6975P-C).", "HSE06+rVV10 single point in our DFT code, started from r²SCAN+rVV10's, with searches for lower electronic states, 4 runs (1 to 49 atoms): 18 to 27 s each on one H200.", "single points in our DFT code, with searches for lower electronic states, by r²SCAN+rVV10 (48 atoms): 110 s on 16 vCPUs (AMD EPYC).", "r²SCAN+rVV10 relaxation of the solid metal in our DFT code (1 atoms): 9 s on 8 vCPUs (AMD EPYC)."]}